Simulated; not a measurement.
{"formula": "SnTeO4", "space_group": "Pnc2", "property": "orbital make-up of the electronic states", "method": {"name": "r²SCAN, with Löwdin's projections of the states", "program": "our DFT code", "known_error": "In our tests on 61 crystals, our DFT code and VASP agreed within 0.05 eV on a centre and 1 point on a share nine times in ten, but another choice of orbitals often changes a share by 10 to 60% of itself, and typically moves a centre by 0.1 eV, or by 0.3 for an early metal's d and 0.7 for a metal's p."}, "notes": ["Our DFT code projects the states on free atoms' orbitals, made orthogonal by Löwdin's method, and our own script averages over energy, so counts and shares are approximate.", "A shell's centre is the mean energy of the middle 80% of its filled states, over all its element's atoms, and its marks are the means around their 10% and 90% points. Its count includes its share of the bonds, so a formally empty shell has one too.", "What a shell has below the lowest energy that is counted, as in the 2s bands of N, O and F, is left out, so its count can be short.", "Energies are from the valence-band top, and states are counted down to −12 eV, or −17 for Sn 5s and Te 5s. A shell may have gaps between its marks, so its centre is a mean and needn't be a level. Weight in a distant band can pull a mark far out, and the centre too.", "The shares of the highest filled and the lowest empty state are means over any states that are degenerate with them. Those within 0.3 eV can differ, since a flatter band nearby can outweigh that state.", "The rest of the states lies in shells that aren't named, such as most elements' outer s, or in no orbital, as between the atoms.", "These states are calculated without spin–orbit coupling, which would split Sn 5p and Te 5p.", "The remaining notes are on the crystal's structure and ground state.", "The gap in r²SCAN is typically 20 to 30% too narrow, by our tests."], "values": {"filled_shells": {"Sn 5s": {"electrons_per_atom": 0.7, "centre_eV": -7.23, "lower_mark_eV": -9.2, "upper_mark_eV": -4.4}, "Sn 5p": {"electrons_per_atom": 0.9, "centre_eV": -4.74, "lower_mark_eV": -6.6, "upper_mark_eV": -2.7}, "Te 5s": {"electrons_per_atom": 1.5, "centre_eV": -8.56, "lower_mark_eV": -11.4, "upper_mark_eV": -0.5}, "Te 5p": {"electrons_per_atom": 1.8, "centre_eV": -5.33, "lower_mark_eV": -7.0, "upper_mark_eV": -1.9}, "O 2p": {"electrons_per_atom": 5.0, "centre_eV": -3.44, "lower_mark_eV": -6.9, "upper_mark_eV": -1.3}}, "shares_within_0.3_eV_of_the_valence_band_top_percent": {"O 2p": 65, "Te 5s": 20, "Te 5p": 11, "the rest": 4}, "shares_within_0.3_eV_of_the_conduction_band_bottom_percent": {"Te 5p": 41, "Sn 5s": 20, "O 2p": 17, "Sn 5p": 3, "the rest": 19}, "shares_of_the_highest_filled_state_percent": {"O 2p": 67, "Te 5s": 20, "Te 5p": 9, "the rest": 3}, "shares_of_the_lowest_empty_state_percent": {"Te 5p": 43, "Sn 5s": 20, "O 2p": 14, "Sn 5p": 2, "the rest": 20}}, "structure": {"cell": {"a": 5.33, "b": 5.251, "c": 5.706}, "sites": [["Sn", "2a", 0, 0, 0], ["Te", "2b", 0.5, 0, 0.3331], ["O", "4c", 0.165, 0.2403, 0.2724], ["O", "4c", 0.3206, 0.6827, 0.5883]], "relaxed_in": "r²SCAN", "starting_structure": "a calculated one from the Alexandria database"}, "ground_state": {"method": "r²SCAN", "program": "our DFT code", "energy_above_hull_meV_per_atom": 119, "magnetic_order": "none"}, "run_times": {"this_property": ["Our DFT code, r²SCAN single point with density of states (12 atoms, 5×5×5 k-mesh, 1,210-point k-mesh for the density of states): 24 s on 16 vCPUs (AMD EPYC)."]}}